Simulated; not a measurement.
{"material": "anatase TiO₂ with 2 In for Ti and 1 Mo for Ti in 8 formula units, in the lowest arrangement found, stress-free", "wanted": "its permittivity, soft modes and gap, as a capacitor's dielectric", "series": ["anatase TiO₂ with 2 In for Ti in 8 formula units, made neutral, in the lowest arrangement found, stress-free: what makes it neutral changes", "anatase TiO₂ with 2 M for Ti and 1 Mo for Ti in 8 formula units, in the lowest arrangement found, stress-free: M changes", "anatase TiO₂ with n times 2 In for Ti and 1 Mo for Ti, in the lowest arrangement found, stress-free: the share changes", "anatase TiO₂ with 2 In for Ti and 1 M for Ti in 8 formula units, in the lowest arrangement found, stress-free: M changes"], "method": "Plane-wave PAW DFT in VASP 6.6.1 (a patched build, r10 and r13), at 0 K and without spin, in a neutral periodic cell, Ti₅In₂MoO₁₆. It has a cutoff of 600 eV, mostly the GW potentials, a correction for Pulay stress, and 8 k-points, moved a quarter of a step off Γ. The learned potential PET-MAD relaxed all 6 distinct arrangements of the added and missing atoms. It then searched for distortions from 190 shaken starts, and PBEsol relaxed its lowest 3 minima and went on from the lowest. The arrangements had two searches, of which the second and longer favoured symmetric ones, and replaced the first only if PBEsol put it 3 meV per formula unit lower. As the cell repeats, its added In and Mo atoms form endless sheets of sites under 4 Å apart, with the arrangement that is lowest in PBEsol and the LDA. Each functional relaxed the atoms and the lattice itself, and went on downhill wherever a vibration at Γ was unstable, alone or with a strain, whose stiffness was taken from the learned potential. So only distortions with this cell's period were tried. PBEsol had put 2 other forms of the anatase cell, with up to 2.9% less volume, within 15 meV per formula unit of its own, so r²SCAN+rVV10 and the LDA then relaxed them too. Since the functionals then had different forms of the anatase cell, r²SCAN+rVV10, PBEsol and the LDA each relaxed another functional's form too. Each functional's values are for the lowest minimum of this phase that it reached, to within 0.5 meV per formula unit, and any force constants that it takes from PBEsol are for PBEsol's own relaxation of that form or of its start. Force constants are by central differences: along all 69 directions in PBEsol, and along the soft and polar ones (15 in r²SCAN+rVV10 and 31 in the LDA) in the others, with PBEsol's between the rest. Optical permittivities and Born charges are by perturbation theory, which VASP doesn't have for meta-GGAs. So each permittivity that is labelled r²SCAN+rVV10 has that functional's structure and forces, but PBEsol's optical part and Born charges on that structure. For fields of 1 MV/cm, the atoms are relaxed at fixed strain under the field's forces on their zero-field Born charges, with the symmetry that the field leaves. Gaps are on a finer mesh through Γ. A hybrid's is for the r²SCAN+rVV10 structure, as PBEsol's gap there plus the hybrid's change from it on a coarse mesh. The dielectric-dependent hybrid is PBE0 with its share of exact exchange set to 1 over PBEsol's mean optical permittivity there.", "definitions": "Permittivities are relative and at fixed strain, for one domain with classical ions at 0 K, and have no part from moving walls, hopping defects or carriers. a, b and c are the conventional axes of the ideal anatase structure, as this cell deforms them. Where it shears them, values along a, b and c are along the three perpendicular directions that lie nearest to them. A mean is a third of the trace. A numerical range is for every force constant being 0.1 eV/Å² stiffer or softer, and a permittivity is given as over a value where a direction that carries a dipole is too flat to resolve. The permittivity between two fields is the change in electric displacement over the change in field, each applied to the relaxed cell. An axis's soft mode is the lowest transverse vibration that gives at least a tenth of the ions' permittivity along it, or else the one that gives most. Where several give about a tenth, a slight change in the forces can change which that is. A negative frequency is an imaginary one. A polar distortion is one that allows a polarisation which the ions on their ideal sites wouldn't, and may be only a dopant's off-centring. Shifts are from the nearest ideal sites, less the anions' mean shift. Their polarisation has no part from the electrons, and includes that of the atoms that move around a dopant or vacancy, which isn't ferroelectricity. Space groups hold within 0.012 Å, and coordinations are Hoppe's effective ones. A cell's framework is the bonds of the cations on Ti's sites, up to 1.3 times each one's mean length. The cell counts as its phase while it keeps most of the ideal framework's bonds, gains few others, and keeps roughly its shape, so it may be tilted, distorted, or rebuilt around a dopant.", "known_errors": ["Against measurements, where the first method is judged by marks that were set beforehand. In these checks alone, a cell with any polar distortion counts as having a 1/ε of 0, since none of the measured crystals is ferroelectric.", "1/ε of rutile, anatase, SnO₂ and GeO₂ at room temperature, in r²SCAN+rVV10, PBEsol and the LDA: 7 values are off by a mean 27%, 31% and 21%, or with signs −23%, −31% and −19% (mark 20%). That misses.", "1/ε of rutile, titanates and BaZrO₃ under 50 K, in r²SCAN+rVV10, PBEsol and the LDA: 6 values are off by a mean 32%, 49% and 31%, or with signs −27%, −49% and −2.7% (mark 20%). That misses.", "1/ε between undoped oxides or their axes, in r²SCAN+rVV10, PBEsol and the LDA: 20 changes are off by 23%, 24% and 26% of their mean size (mark 50%); the sign is right in 20, 20 and 20 of 20 (mark 80%). That passes. Scored again afterwards, with each polar cell's own permittivity: 20 changes are off by 24%, 26% and 26% of their mean size; the sign is right in 20, 19 and 20 of 20.", "1/ε with doping or alloying, in rutile, perovskites and MgO, where Al in rutile has only a sign, in r²SCAN+rVV10, PBEsol and the LDA: 7 changes are off by 132%, 122% and 136% of their mean size (mark 50%); the sign is right in 8, 5 and 7 of 10 (mark 80%). That misses. Scored again afterwards, with each polar cell's own permittivity: 7 changes are off by 62%, 72% and 63% of their mean size; the sign is right in 8, 6 and 7 of 10.", "SrTiO₃'s permittivity between ±1 MV/cm at room temperature, from a fit that is probably extrapolated, and which of two directions in rutile a field lowers more, in r²SCAN+rVV10, PBEsol and the LDA: 1 value is off by 39%, 54% and 17%, or with signs 39%, 54% and 17% (mark 30%); the sign is right in 1, 1 and 1 of 1 (mark 100%). That misses.", "Undoped oxides' soft modes at room temperature, in r²SCAN+rVV10, PBEsol and the LDA: 11 values are off by a mean 17%, 27% and 15%, or with signs −14%, −27% and −9% (mark 15%). That misses.", "Undoped oxides' lattice constants at room temperature, in r²SCAN+rVV10, PBEsol and the LDA: 12 values are off by a mean 0.2%, 0.3% and 1.2%, or with signs −0.2%, −0.3% and −1.2% (mark 0.5%). That passes.", "Undoped oxides' optical permittivity, which for the first method is PBEsol's on its structure, in r²SCAN+rVV10, PBEsol and the LDA: 7 values are off by a mean 15%, 16% and 15%, or with signs 15%, 16% and 15% (mark 10%). That misses.", "Undoped oxides' gaps, mostly optical ones, in HSE06, the dielectric-dependent hybrid, r²SCAN+rVV10, PBEsol and the LDA: 18 values are off by a mean 8%, 6%, 29%, 42% and 40%, or with signs −2.6%, 3.0%, −29%, −42% and −40% (mark 10%); 11 changes are off by 38%, 20%, 38%, 48% and 43% of their mean size (mark 50%); the sign is right in 10, 11, 10, 9 and 10 of 11 (mark 80%). That passes.", "A ferroelectric cell's permittivity is that of one frozen domain. So a dopant or strain that makes it more polar can lower it here, and yet raise it at room temperature, by bringing the Curie point nearer. No such permittivity has a check against measurements.", "A finer k-mesh moved a soft mode's force constant by up to 0.1 eV/Å² in rutile, anatase and SrTiO₃, which is about 3% of a permittivity of 100, and 30% of one of 1,000. Equivalent axes can differ by as much. Four cases were repeated whole on finer meshes, which moved their gaps by under 1%.", "In the first 63 repeats in Quantum ESPRESSO, with other potentials, PBEsol's 1/ε differed by a median 3%. Soft crystals differed more: KTaO₃'s permittivity was about 330 here and 2,500 there, and BaO's 109 and 75.", "A doped cell is one arrangement, and not an average over them. So the arrangement, and the cell's shape, can decide the sign of a change, and of a trend with the share.", "The learned potential slightly favours polar forms. Of the first 135 cells that were searched again from another seed, two ended lower, by 1 and 4 meV per formula unit. "], "doubts": ["Some of these results are doubtful; see the notes after them."], "static_permittivity_along_a_b_c": {"r²SCAN+rVV10": [30.6, 46.4, 21.7], "PBEsol": [82.5, 45.3, 21.5], "LDA": [52.3, 70.9, 19.9]}, "mean_static_permittivity": {"r²SCAN+rVV10": 32.9, "PBEsol": 49.7, "LDA": 47.7}, "principal_static_permittivities": {"r²SCAN+rVV10": [21.1, 30.8, 46.8], "PBEsol": [19.7, 46.7, 82.8], "LDA": [18.7, 52.2, 72.2]}, "optical_permittivity_along_a_b_c": {"PBEsol on the r²SCAN+rVV10 structure": [6.1, 5.96, 5.43], "PBEsol": [5.86, 6.05, 5.74], "LDA": [5.92, 6.18, 5.75]}, "along each form's most polarisable axis (b in r²SCAN+rVV10; a in PBEsol; b in the LDA)": {"static_permittivity's_numerical_range": {"r²SCAN+rVV10": [44.7, 48.4], "PBEsol": [72.8, 104], "LDA": [66.1, 83.4]}, "permittivity_between_fields_of_±1_MV_per_cm": {"r²SCAN+rVV10": 44.5, "PBEsol": 69.8, "LDA": 87.4}, "polarisation_gained_in_each_field_uC_per_cm2": {"r²SCAN+rVV10": [3.84, 3.87], "PBEsol": [4.42, 7.76], "LDA": [4.35, 10.95]}, "energy_stored_in_each_field_J_per_cm3": {"r²SCAN+rVV10": [1.86, 1.89], "PBEsol": [1.93, 3.11], "LDA": [1.99, 2.54]}}, "soft_mode_along_a_b_c_per_cm": {"r²SCAN+rVV10": [211, 97, 118], "PBEsol": [41, 133, 312], "LDA": [44, 41, 304]}, "its_share_of_the_ions'_permittivity": {"r²SCAN+rVV10": [0.1, 0.27, 0.26], "PBEsol": [0.39, 0.21, 0.14], "LDA": [0.23, 0.1, 0.13]}, "the_cell's_lowest_and_highest_optical_vibration_per_cm": {"PBEsol": [38, 848]}, "gap_eV": {"r²SCAN+rVV10": 1.91, "PBEsol": 2.22, "LDA": 2.16, "HSE06": 2.87, "dielectric-dependent hybrid": 2.99}, "dielectric-dependent_hybrid's_share_of_exact_exchange": 0.172, "space_group": {"r²SCAN+rVV10": "P1, whose arrangement is itself polar", "PBEsol": "P1, with a polar distortion", "LDA": "P1, with a polar distortion"}, "a_b_c_A": {"r²SCAN+rVV10": [3.733, 3.647, 10.697], "PBEsol": [3.844, 3.822, 10.043], "LDA": [3.809, 3.783, 9.975]}, "angles_deg": {"r²SCAN+rVV10": [89.0, 99.2, 87.7], "PBEsol": [90.3, 90.5, 90.0], "LDA": [90.5, 90.4, 90.1]}, "volume_per_formula_unit_A3": {"r²SCAN+rVV10": 35.9, "PBEsol": 36.88, "LDA": 35.93}, "mean_polar_shift_of_Ti_along_a_b_c_A": {"r²SCAN+rVV10": [-0.071, 0.007, -0.018], "PBEsol": [0.022, 0.028, -0.015], "LDA": [0.013, 0.011, -0.012]}, "polarisation_of_the_ions'_shifts_by_formal_charges_uC_per_cm2": {"r²SCAN+rVV10": 8.0, "PBEsol": 5.5, "LDA": 4.3}, "what_explains_them_in_r²SCAN+rVV10": {"by_element": {"Ti": {"mean_bond_A": 1.906, "shortest_bond_A": 1.795, "coordination": 5.1, "largest_shift_A": 0.79, "mean_PBEsol_born_charge_along_a_b_c_e": [6.14, 5.39, 4.74]}, "In": {"mean_bond_A": 2.176, "shortest_bond_A": 2.125, "coordination": 5.9, "largest_shift_A": 0.87, "mean_PBEsol_born_charge_along_a_b_c_e": [3.88, 3.99, 4.21]}, "Mo": {"mean_bond_A": 1.866, "shortest_bond_A": 1.736, "coordination": 5.3, "largest_shift_A": 0.44, "mean_PBEsol_born_charge_along_a_b_c_e": [6.8, 8.76, 6.03]}, "O": {"largest_shift_A": 1.19, "mean_PBEsol_born_charge_along_a_b_c_e": [-2.83, -2.73, -2.38]}}, "framework's_bonds": {"ideal": 48, "lost": 4, "new": 2}, "valence_edge": {"over_the_mean_potential_at_the_oxygen_cores_eV": 122.52, "elements'_shares": {"O": 0.96}}, "conduction_edge": {"over_the_mean_potential_at_the_oxygen_cores_eV": 124.43, "elements'_shares": {"Mo": 0.49, "Ti": 0.35, "O": 0.16}}}, "changes": {"from": "anatase TiO₂, stress-free", "1000 over the mean static permittivity": {"r²SCAN+rVV10": 9.4, "PBEsol": 0.8, "LDA": -1.4, "methods_agree_on_the_sign": "no"}, "the permittivity between fields of ±1 MV/cm along the most polarisable axis": {"r²SCAN+rVV10": -12.8, "PBEsol": 7.2, "LDA": 34.3, "methods_agree_on_the_sign": "no"}, "the gap, in eV": {"r²SCAN+rVV10": -0.64, "PBEsol": 0.08, "LDA": 0.05, "HSE06": -0.82, "dielectric-dependent hybrid": -0.51, "methods_agree_on_the_sign": "no"}}, "r²SCAN+rVV10_structure": {"cell_A": [[3.793, 3.721, -0.282], [3.644, -3.572, -0.356], [0.801, -0.095, -10.667]], "fractional_positions": {"Ti": "0.0774 0.5704 0.5263; 0.9724 0.9566 0.0033; 0.7973 0.3037 0.7592; 0.6512 0.6656 0.2214; 0.4555 0.4445 0.0000", "In": "0.6103 0.1097 0.4580; 0.1441 0.1473 0.2833", "Mo": "0.3013 0.8143 0.7526", "O": "0.8114 0.3891 0.3098; 0.0808 0.5083 0.7115; 0.9890 0.9829 0.7828; 0.4679 0.9000 0.3112; 0.2510 0.1683 0.0046; 0.2762 0.3488 0.4418; 0.4848 0.0904 0.7531; 0.9452 0.9073 0.1791; 0.3606 0.8139 0.5780; 0.2020 0.6929 0.9378; 0.5573 0.5730 0.8000; 0.7874 0.3481 0.5778; 0.6935 0.7118 0.0399; 0.9419 0.8676 0.4457; 0.7588 0.2410 0.9463; 0.3827 0.4443 0.1764"}}, "notes_on_the_results": {"doubts": ["The anatase cell ends in another form in r²SCAN+rVV10 than in PBEsol and the LDA, so their values are for different structures, in which some distances differ by about 2.3 Å or more, even at one volume.", "The anatase cell is partly rebuilt, since in r²SCAN+rVV10 its framework has 2 bonds that the ideal phase lacks.", "In the LDA a field of 1 MV/cm seems to switch the cell to another polarisation or form, which may even lie slightly lower, so the permittivity between the fields includes that jump, and may not be reversible.", "In PBEsol and the LDA the cell is polar, so its permittivity may be a frozen ferroelectric's, and far from that at room temperature."]}, "run_times": ["a search with the learned potential PET-MAD (24 atoms): 181 s on 16 vCPUs (AMD EPYC).", "a search with the learned potential PET-MAD (24 atoms): 222 s on 32 vCPUs (AMD EPYC).", "PBEsol relaxation in VASP, 8 runs (24 atoms): 150 to 480 s each on 16 vCPUs (AMD EPYC, Intel Xeon).", "PBEsol forces on displaced atoms in VASP, 18 runs (24 atoms): 782 to 1,789 s each on 16 vCPUs (AMD EPYC, Intel Xeon).", "r²SCAN+rVV10 relaxation in VASP, 7 runs (24 atoms): 449 to 1,376 s each on 16 vCPUs (AMD EPYC, Intel Xeon).", "PBEsol permittivity and Born charges by perturbation theory in VASP, 4 runs (24 atoms): 700 to 1,194 s each on 16 vCPUs (AMD EPYC, Intel Xeon).", "r²SCAN+rVV10 forces on displaced atoms in VASP, 11 runs (24 atoms): 750 to 1,856 s each on 16 vCPUs (AMD EPYC, Intel Xeon).", "LDA relaxation in VASP, 4 runs (24 atoms): 130 to 1,155 s each on 16 vCPUs (AMD EPYC, Intel Xeon).", "LDA forces on displaced atoms in VASP, 7 runs (24 atoms): 86 to 835 s each on 16 vCPUs (AMD EPYC, Intel Xeon).", "r²SCAN+rVV10 relaxation under constant forces in VASP, 2 runs (24 atoms): 862 to 913 s each on 16 vCPUs (AMD EPYC, Intel Xeon).", "r²SCAN+rVV10 levels on a fine mesh in VASP (24 atoms): 615 s on 16 vCPUs (AMD EPYC).", "PBEsol relaxation under constant forces in VASP, 2 runs (24 atoms): 196 to 249 s each on 16 vCPUs (AMD EPYC, Intel Xeon).", "PBEsol levels on a fine mesh in VASP, 3 runs (24 atoms): 218 to 401 s each on 16 vCPUs (AMD EPYC, Intel Xeon).", "LDA permittivity and Born charges by perturbation theory in VASP (24 atoms): 761 s on 16 vCPUs (AMD EPYC).", "LDA relaxation under constant forces in VASP, 2 runs (24 atoms): 234 to 479 s each on 16 vCPUs (AMD EPYC).", "LDA levels on a fine mesh in VASP (24 atoms): 233 s on 16 vCPUs (Intel Xeon).", "HSE06 single point in VASP, 2 runs (24 atoms): 743 to 1,012 s each on 32 vCPUs (AMD EPYC).", "dielectric-dependent hybrid single point in VASP (24 atoms): 476 s on 32 vCPUs (Intel Xeon)."]}